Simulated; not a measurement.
{"formula": "Sc4ZrIr5", "space_group": "P4/mmm", "property": "electric field gradients and quadrupole couplings", "method": {"name": "r²SCAN", "program": "dft", "known_error": "These runs use's own PAW data, which differ from the ground state's."}, "notes": ["The gradients are for atoms at rest. Vzz is the tensor's principal value of largest size. A coupling is the size of eQVzz/h, for the isotope's tabulated quadrupole moment Q (Stone, IAEA, INDC(NDS)-0833, 2021). A site's number counts its element's sites in the structure's order.", "Spin–orbit coupling is left out, which can move the gradients at and beside Ir. In our tests it moved some heavy elements' by next to nothing, and Bi's in Bi₂Se₃ by over half."], "caution": "Some of these results are doubtful; see the notes after them.", "values": {"sites": {"Sc1": {"Vzz_1e21_V_per_m2": -0.9, "asymmetry": 0.0, "isotope": "45Sc", "quadrupole_coupling_size_MHz": 4.78, "highest_NQR_line_MHz": 1.02}, "Sc2": {"Vzz_1e21_V_per_m2": -1.09, "asymmetry": 0.0, "isotope": "45Sc", "quadrupole_coupling_size_MHz": 5.82, "highest_NQR_line_MHz": 1.25}, "Zr": {"Vzz_1e21_V_per_m2": -2.07, "asymmetry": 0.0, "isotope": "91Zr", "quadrupole_coupling_size_MHz": 8.8, "highest_NQR_line_MHz": 2.64}, "Ir1": {"Vzz_1e21_V_per_m2": 11.9, "asymmetry": 0.0, "Vzz_axis": "along c", "isotope": "191Ir", "quadrupole_coupling_size_MHz": 235, "highest_NQR_line_MHz": 118}, "Ir2": {"Vzz_1e21_V_per_m2": 6.11, "asymmetry": 0.0, "Vzz_axis": "along c", "isotope": "191Ir", "quadrupole_coupling_size_MHz": 121, "highest_NQR_line_MHz": 60.3}, "Ir3": {"Vzz_1e21_V_per_m2": 11.9, "asymmetry": 0.0, "Vzz_axis": "along c", "isotope": "191Ir", "quadrupole_coupling_size_MHz": 234, "highest_NQR_line_MHz": 117}}}, "structure": {"cell": {"a": 3.16, "c": 16.875}, "sites": [["Sc", "2g", 0, 0, 0.206], ["Sc", "2g", 0, 0, 0.4021], ["Zr", "1a", 0, 0, 0], ["Ir", "1d", 0.5, 0.5, 0.5], ["Ir", "2h", 0.5, 0.5, 0.1031], ["Ir", "2h", 0.5, 0.5, 0.3031]], "relaxed_in": "r²SCAN", "starting_structure": "a calculated one from the Alexandria database"}, "ground_state": {"method": "r²SCAN", "program": "dft", "energy_above_hull_meV_per_atom": 22, "magnetic_order": "none"}, "notes_on_the_results": {"notes": ["By Löwdin's projections in the DFT code, Ir1's d orbitals hold 8.13 electrons, and dxy + dx²−y² − (dxz + dyz)/2 − dz² is −0.06, with z along the axis of Vzz; Ir2's d orbitals hold 8.08 electrons, and dxy + dx²−y² − (dxz + dyz)/2 − dz² is −0.10, with z along the axis of Vzz; Ir3's d orbitals hold 8.12 electrons, and dxy + dx²−y² − (dxz + dyz)/2 − dz² is −0.07, with z along the axis of Vzz. These counts move charge from anions to cations, so they compare only between sites with like neighbours, and to about 0.03 electron. A positive imbalance makes Vzz more positive, but uneven p orbitals, which aren't counted, often outweigh it.", "The gradient at Ir1, Ir2 and Ir3 is less sure than the known error says.", "At Sc1, Sc2 and Zr, a coarser mesh of k-points may change the gradient by up to a quarter, or by 0.04 × 10²¹ V/m² where it is small."]}, "run_times": {"this_property": ["r²SCAN single point with electric field gradients (10 atoms, 2,352 k-points): 62 s on 4 vCPUs (Intel Xeon).", "r²SCAN single point with electric field gradients on a coarser k-mesh as a check (10 atoms, 1,176 k-points): 79 s on 4 vCPUs (Intel Xeon).", "r²SCAN single point (10 atoms, 484 k-points): 23 s on 4 vCPUs (AMD EPYC).", "Together these used 11 vCPU-minutes."]}}